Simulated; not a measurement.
{"formula": "V8N", "space_group": "P4_2/mnm", "property": "surface energy and work function", "of": {"face": "(1 0 0)", "termination": "V, with V at 0.26 Å and 2 V at 0.38 Å beneath it as cut"}, "method": {"name": "r²SCAN on a slab", "program": "dft", "known_error": "In our r²SCAN tests, work functions were 0.2 eV too low on average and up to 0.7 (37 faces of 16 crystals), and five elements' mean surface energies within 21% of measurement; compounds' are untested."}, "notes": ["The surface stress is rough: in our test on one face of a metal, it went from 0.8 to 1.9 N/m with the mesh and the thickness.", "The cut breaks 62.3 V–V (2.49 to 3.17 Å) bonds per nm², for the two new faces together.", "The slab is bare and stoichiometric. A learned potential (PET-OMat) chose its cut and starting positions, from which r²SCAN relaxed it. A reconstruction may have been missed, and no other thickness was tried."], "values": {"surface_energy_J_per_m2": 2.93, "work_function_eV": 4.75, "tensile_surface_stress_averaged_over_directions_N_per_m": 3.0, "outer_atoms_move_out_from_slab_middle_A": {"V": 0.04}}, "structure": {"cell": {"a": 8.678, "c": 2.959}, "sites": [["V", "4f", 0.1569, 0.1569, 0], ["V", "4f", 0.3877, 0.3877, 0], ["V", "8i", 0.1149, 0.6268, 0], ["N", "2a", 0, 0, 0]], "relaxed_in": "r²SCAN", "starting_structure": "a calculated one from the Materials Project", "slab": {"atoms": 36, "thickness_A": 17.4, "surface_cell": {"a": 2.96, "b": 8.68, "gamma": 90.0}}}, "ground_state": {"method": "r²SCAN", "program": "dft", "energy_above_hull_meV_per_atom": 0, "magnetic_order": "none"}, "run_times": {"this_property": ["The learned potential PET-OMat, first guess at the structure, which DFT may not use (18 atoms): 8 s on 4 vCPUs (Intel Xeon).", "The learned potential PET-OMat, screening and relaxations of candidate slabs, 3 runs (at most 112 atoms): from 58 s (1 face) to 3.1 min (9 faces) on 16 vCPUs, summing to 6.2 min.", "r²SCAN relaxation in a fixed cell, 4 runs (cell with vacuum): from 39 s (36 atoms, 39 k-points, 5 steps) to 3.8 min (54 atoms, 26 k-points, 8 steps) on 16 vCPUs (AMD EPYC), summing to 9.0 min.", "r²SCAN single point, 8 runs: from 31 s (18 atoms, 1,064 k-points) to 2.2 min (54 atoms, 57 k-points, cell with vacuum) on 16 vCPUs (AMD EPYC), summing to 9.5 min.", "Together these used 6.6 vCPU-hours.", "These runs were for 4 cuts of its faces together."]}}